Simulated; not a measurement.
{"material": "amorphous Si₁O₀.₄₄N₁.₀₄ on InGaAs₂", "family": "amorphous insulators on silicon, germanium and other cubic channels", "design": {"channel": "InGaAs2", "host": "Si", "guest": null, "share": 0.5, "nitrogen": 0.7}, "what": "band alignment of amorphous Si₁O₀.₄₄N₁.₀₄ and InGaAs₂(001), as the mean of 10 stacks", "method": "A stack is periodic, with two abrupt interfaces on InGaAs₂(001), and has no native oxide, interlayer, hydrogen or fixed charge. Both of the channel's faces end in Ga and In. The insulator has just enough extra anions to take the electrons of the faces' cut bonds. The channel is an unstrained, ordered cell of eight atoms, and not a random alloy. The insulator was melted and quenched between the faces by the learned potential PET-MAD, with every mass set to 25 u, under restraints that keep the channel whole, its back bonds free of anions, the anions apart and the film unpolarised. Then r²SCAN relaxed it for up to about eight steps at one k-point, with the channel's inner planes held, and lined up the two sides by the potentials at their atoms. The insulator's edges are medians over 5 cells of the glass alone, which PET-MAD quenched and r²SCAN relaxed. They are from PBE0 with 1/ε∞ of exact exchange, in one snapshot of PET-MAD's zero-point and 300 K vibrations. The channel's edges are HSE06's at r²SCAN's lattice, with the valence edge raised as spin–orbit coupling raises r²SCAN's. The code is our DFT code, but for the channel's lattice and spin–orbit shift and the glass's ε∞, which are VASP's. The optical permittivity is from r²SCAN in VASP.", "check_against_measurements": {"summary": "This method failed its check, against internal photoemission from one group on 12 channels and photoemission from seven groups on silicon. Between channels, a change in the insulator's conduction edge over the channel's valence edge was 0.68 eV off (root mean square), where 0.5 was allowed and predicting no change gives 0.70. A change of insulator was 0.69 eV off for electrons, against 0.64, and 0.87 for holes, against 0.92. Without silica, both were about twice as far off as predicting no change. Against internal photoemission, the conduction edges of insulators other than silica lay 0.5 eV too low on silicon, on average, and 0.5 eV too high on germanium. Barriers for holes were 0.7 eV too high on average, and Al₂O₃'s and HfO₂'s on silicon 0.9 to 2.3 eV too high. Nine of the alloy channels weren't compared, SiGe among them. The channel's gap, which the barrier for electrons subtracts, is unchecked, as are the density, the permittivity and the bonds.", "properties": {}}, "caveats": ["The potential feels no long-range field, and it sets where the ions near the interface end up, and so the interface's dipole. Melting eight pairs again in r²SCAN moved their mean barriers by up to 0.7 eV, and the standard errors leave that out.", "A stack has a gap if r²SCAN gives it over 0.3 eV at its one k-point. The others are averaged in, and the mean is unsound if they are the majority.", "By our own rule, a cell is partly crystallised if its cations' strongest Bragg peak is over half a perfect crystal's. Glassy ones have 0.15 to 0.4 of it, and some lie between.", "The hybrid's gaps of these glasses can miss those of real films by about 2 eV either way. Silica's is 9.9 eV against a measured 8.9 (Afanas'ev and Stesmans, 2000)."], "percent_of_stacks_with_a_gap": 20.0, "channel_gap_ev": 0.52, "values": {"electron_barrier_ev": null, "hole_barrier_ev": null, "insulator_gap_ev": 5.788, "density_g_cm3": 2.609, "optical_permittivity": 3.225}, "standard_errors_of_sampling": {"electron_barrier_ev": 0.252, "hole_barrier_ev": 0.148, "insulator_gap_ev": 0.233, "density_g_cm3": 0.05, "optical_permittivity": 0.064}, "standard_deviation_between_stacks_ev": 0.455, "with_the_glass_edges_from": {"r2scan": {"electron_barrier_ev": null, "hole_barrier_ev": null}, "hse06": {"electron_barrier_ev": null, "hole_barrier_ev": null}, "dielectric_dependent_pbe0_at_rest": {"electron_barrier_ev": null, "hole_barrier_ev": null}}, "partly_crystallised_but_counted_with_the_rest": {"stacks": "0 of 10", "cells_of_the_glass": "0 of 5"}, "definitions": "The barrier for holes is the channel's valence edge less the insulator's, and that for electrons is the insulator's conduction edge less the channel's. By our own rule, the glass's valence edge passes over one filled level for every 20 anions, which in oxides usually puts it 0.2 to 0.7 eV under the highest, and with nitrogen can put it further. Its conduction edge passes over up to as many empty levels that are spread over fewer than ten atoms.", "notes_on_the_results": {"why_null": "Most of this design's stacks have no gap, so charge can cross their interfaces and pin the line-up. The mean barriers are left null, as are those of each stack with no gap."}, "run_times": ["r²SCAN and HSE06 on the channel's crystal in our DFT code (8 atoms): 279 s on 16 vCPUs (AMD EPYC).", "melt, quench and vibrations of the glass with PET-MAD, 6 runs (129 atoms): 2,822 to 3,154 s each on 4 vCPUs (AMD EPYC).", "r²SCAN relaxation of the glass in our DFT code, 5 runs (129 atoms): 83 to 142 s each on 16 vCPUs (AMD EPYC, Intel Xeon).", "levels of the glass in our DFT code, once with HSE06 and twice with dielectric-dependent PBE0, 5 runs (129 atoms): 141 to 441 s each on 16 vCPUs (AMD EPYC, Intel Xeon).", "r²SCAN relaxation of the glass in our DFT code, with no result: 363 s on 16 vCPUs (Intel Xeon).", "melt and quench of the insulator on the channel with PET-MAD, 10 runs (278 atoms): 580 to 1,343 s each on 16 vCPUs (AMD EPYC, Intel Xeon).", "r²SCAN relaxation of the stack in our DFT code, 10 runs (278 atoms): 230 to 910 s each on 16 vCPUs (AMD EPYC, Intel Xeon)."]}